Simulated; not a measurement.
{"material": "MoRh₃ on SiGe(110)", "family": "metallic compounds on silicon and germanium", "design": {"semiconductor": "SiGe", "face": "(110)", "contact": "MoRh3"}, "name": "MoRh₃ on SiGe(110)", "semiconductor": "SiGe", "semiconductor_face": "(110)", "contact": "MoRh3", "contact_structure": "relaxed from COD 1523677", "contact_space_group": "P6_3/mmc", "spin": "none, so any magnetic order is left out", "terminating_element": null, "segregated_element": null, "method": "Periodic cells of alternating semiconductor and contact, each with two interfaces and its own orientation of the contact, which takes the strain. The learned potential PET-MAD chose each cell's endings and arrangement. Our DFT code then relaxed all but the semiconductor's middle in r²SCAN (PAW, 480 eV). A barrier joins r²SCAN's Fermi level to the bulk's HSE06 band edges through the electrostatic potential in that middle, with spin–orbit coupling in the valence edge. It and the interface energy are means of the cell's two interfaces. The interface energy is against the bulk semiconductor and the strained contact, whose strain energy is the learned potential's, at the chemical potentials given, which are in the middle of any range that is left free, and against the pure element for any added atoms. That with no reservoir has each cell at the potentials that favour it least, of those that the two crystals allow. A relaxation has settled once its forces are under 0.12 eV/Å and the next step promises under 0.03 eV, or once they are under 0.35 eV/Å and two steps have gained under 0.03 eV.", "check_against_measurements": {"summary": "This method failed its comparison with measurements on such contacts. Against published barriers of 12 compound contacts on Si and Ge, half of them sputtered nitrides and most with one reading, it was 0.30 eV off (root mean square). The difference between two contacts was 0.36 eV off, which is worse than the 0.26 eV of predicting none, and had the right sign in only 7 of 18 pairs that differ by 0.2 eV or more. Three of the nitrides, including the worst miss, had an amorphous layer at the interface, which the calculation lacks, but it fails without them too. SiGe and interface energies are unchecked. So these values are this method's, and aren't known to be a real contact's.", "properties": {}}, "notes": ["every interface is clean and at 0 K; the search lets the outer 3 to 4 Å of each crystal mix, which for a reactive metal can take up most or all of the contact, as that may be only 11 Å thick", "the search is short and can miss the lowest arrangement, and the barriers have no image lowering or band bending", "the k-mesh is shifted to leave out the zone's centre, so states at a band's very edge aren't sampled; a negative barrier means that the Fermi level lies in the band, and its size is rough", "VASP supplied the band edges' small steps from the k-mesh to the true extrema, and the spin–orbit shift", "SiGe is an ordered crystal, which stands for the alloy with equal parts"], "caution": "Some of these results are doubtful; see the notes after them.", "electron_barrier_eV": 0.7, "hole_barrier_eV": 0.33, "hse06_band_gap_eV": 1.03, "interface_energy_J_per_m2": -0.04, "interface_energy_with_no_reservoir_J_per_m2": 0.15, "values_are": "means over the cells", "cells_without_a_result": 0, "barrier_standard_error_eV": 0.14, "barrier_standard_error_is": "from the 0.14 eV by which such a contact's cells usually scatter", "chemical_potentials_against_the_elements_eV": {"Si": 0.01, "Ge": 0.01, "Mo": -0.54, "Rh": -0.17}, "cells": [{"contact_face": "(20-21)", "contact_strains_percent": [1.5, -0.8], "area_angstrom2": 108.7, "formula": "Ge66Mo23Rh83Si67", "electron_barrier_eV": 0.7, "hole_barrier_eV": 0.33, "interface_energy_J_per_m2": -0.04, "depth_of_the_deepest_atom_whose_bonding_differs_from_the_bulks_angstrom": 4.0, "k_mesh": [6, 2, 1], "largest_force_eV_per_angstrom": 0.05, "relaxation_settled": true, "thickest_mixed_layer_angstrom": 3.4, "contact_atoms": 106, "contact_atoms_over_3.6_angstrom_from_the_semiconductors": 47, "structure_from_the_learned_potential": {"lattice_angstrom": [[0.0, 5.545, 0.0], [-19.603, 0.0, 0.0], [6.959, -2.12, 38.504]], "species": ["Mo", "Mo", "Rh", "Rh", "Rh", "Rh", "Rh", "Rh", "Mo", "Mo", "Rh", "Rh", "Rh", "Rh", "Rh", "Rh", "Si", "Si", "Si", "Si", "Si", "Rh", "Rh", "Rh", "Ge", "Ge", "Ge", "Rh", "Rh", "Ge", "Rh", "Rh", "Rh", "Si", "Rh", "Ge", "Ge", "Si", "Mo", "Ge", "Rh", "Rh", "Ge", "Si", "Si", "Si", "Ge", "Ge", "Ge", "Si", "Si", "Si", "Si", "Si", "Ge", "Ge", "Ge", "Ge", "Si", "Si", "Si", "Si", "Si", "Si", "Ge", "Ge", "Ge", "Ge", "Ge", "Si", "Si", "Si", "Si", "Si", "Ge", "Ge", "Ge", "Ge", "Ge", "Si", "Si", "Si", "Si", "Si", "Ge", "Ge", "Ge", "Ge", "Ge", "Si", "Si", "Si", "Si", "Si", "Ge", "Ge", "Ge", "Ge", "Ge", "Si", "Si", "Si", "Si", "Si", "Ge", "Ge", "Ge", "Ge", "Ge", "Si", "Si", "Si", "Si", "Si", "Ge", "Ge", "Ge", "Ge", "Ge", "Si", "Si", "Si", "Si", "Si", "Ge", "Ge", "Ge", "Ge", "Ge", "Si", "Ge", "Ge", "Si", "Ge", "Si", "Ge", "Si", "Ge", "Si", "Si", "Ge", "Ge", "Ge", "Si", "Si", "Si", "Ge", "Ge", "Rh", "Ge", "Rh", "Si", "Ge", "Rh", "Ge", "Rh", "Rh", "Si", "Ge", "Ge", "Rh", "Ge", "Rh", "Si", "Rh", "Mo", "Si", "Si", "Rh", "Rh", "Si", "Rh", "Rh", "Mo", "Si", "Rh", "Rh", "Rh", "Rh", "Rh", "Rh", "Mo", "Mo", "Rh", "Rh", "Rh", "Rh", "Rh", "Mo", "Rh", "Mo", "Rh", "Rh", "Rh", "Rh", "Rh", "Rh", "Mo", "Mo", "Mo", "Mo", "Rh", "Rh", "Rh", "Rh", "Rh", "Rh", "Rh", "Rh", "Rh", "Rh", "Rh", "Rh", "Mo", "Mo", "Mo", "Mo", "Rh", "Rh", "Rh", "Rh", "Rh", "Rh", "Rh", "Rh", "Rh", "Rh", "Rh", "Rh", "Mo", "Mo", "Mo", "Mo", "Rh", "Rh", "Rh", "Rh", "Rh", "Rh"], "cartesian_positions_angstrom": [[-12.246, 3.501, -14.913], [-2.326, 0.576, -14.876], [-12.061, 0.759, -14.937], [-7.238, 2.051, -14.815], [-17.16, 4.79, -14.844], [-2.314, 3.322, -14.999], [-17.017, 2.071, -14.875], [-7.227, 4.835, -14.694], [-9.376, 0.723, -14.638], [-19.318, 3.325, -14.678], [-4.549, 1.954, -14.565], [-9.617, 3.453, -14.414], [-4.539, 4.787, -14.402], [-19.401, 0.653, -14.406], [-14.536, 4.691, -14.412], [-14.28, 1.919, -13.526], [-11.095, 2.097, -13.125], [-12.91, 5.545, -13.0], [-5.7, 0.684, -12.902], [-16.435, 0.713, -13.056], [-1.108, 1.848, -12.77], [-1.357, 4.419, -12.832], [-6.063, 3.155, -12.673], [-10.598, 5.418, -12.525], [-8.348, 3.938, -12.382], [-3.546, 3.258, -12.667], [-16.02, 3.422, -12.668], [-18.236, 2.256, -12.346], [-7.953, 0.859, -12.196], [-18.574, 4.793, -12.372], [-3.237, 0.868, -12.063], [-12.522, 3.512, -11.925], [-14.809, 5.373, -11.592], [-13.521, 1.674, -10.99], [-0.49, 0.528, -10.75], [-10.558, 3.76, -10.57], [-5.766, 4.27, -10.562], [-2.176, 4.405, -10.638], [-5.724, 1.557, -10.385], [-10.056, 0.934, -10.386], [-8.494, 2.669, -9.98], [-12.235, 5.512, -9.802], [-18.193, 1.779, -9.93], [-13.995, 3.919, -10.014], [-7.686, 0.372, -9.666], [-3.894, 0.139, -9.581], [-16.157, 0.477, -9.651], [-2.184, 2.053, -9.884], [-19.866, 4.588, -8.171], [-14.947, 2.331, -8.678], [-5.829, 2.726, -8.081], [-12.818, 1.727, -8.117], [-9.577, 2.875, -7.855], [-18.076, 3.023, -7.895], [-7.685, 4.281, -7.824], [-3.992, 4.238, -7.632], [-11.718, 3.936, -7.874], [-16.084, 4.296, -7.86], [-2.018, 2.98, -7.682], [-11.719, -0.146, -5.911], [-7.801, 0.055, -5.837], [-3.973, 0.114, -5.783], [-0.047, 0.031, -5.944], [-15.742, 0.038, -5.881], [-13.65, 1.244, -5.86], [-9.784, 1.368, -5.937], [-5.904, 1.493, -5.933], [-1.966, 1.43, -5.858], [-17.74, 1.491, -5.955], [-9.802, 2.772, -3.921], [-5.881, 2.772, -3.921], [-1.96, 2.772, -3.921], [-17.643, 2.772, -3.921], [-13.722, 2.772, -3.921], [-11.762, 4.158, -3.921], [-7.841, 4.158, -3.921], [-3.921, 4.158, -3.921], [0.0, 4.158, -3.921], [-15.682, 4.158, -3.921], [-7.841, 0.0, -1.96], [-3.921, 0.0, -1.96], [0.0, 0.0, -1.96], [-15.682, 0.0, -1.96], [-11.762, 0.0, -1.96], [-9.802, 1.386, -1.96], [-5.881, 1.386, -1.96], [-1.96, 1.386, -1.96], [-17.643, 1.386, -1.96], [-13.722, 1.386, -1.96], [-5.881, 2.772, 0.0], [-1.96, 2.772, 0.0], [-17.643, 2.772, 0.0], [-13.722, 2.772, 0.0], [-9.802, 2.772, 0.0], [-7.841, 4.158, 0.0], [-3.921, 4.158, 0.0], [0.0, 4.158, 0.0], [-15.682, 4.158, 0.0], [-11.762, 4.158, 0.0], [-3.921, 0.0, 1.96], [0.0, 0.0, 1.96], [-15.682, 0.0, 1.96], [-11.762, 0.0, 1.96], [-7.841, 0.0, 1.96], [-5.881, 1.386, 1.96], [-1.96, 1.386, 1.96], [-17.643, 1.386, 1.96], [-13.722, 1.386, 1.96], [-9.802, 1.386, 1.96], [-1.96, 2.772, 3.921], [-17.643, 2.772, 3.921], [-13.722, 2.772, 3.921], [-9.802, 2.772, 3.921], [-5.881, 2.772, 3.921], [-3.921, 4.158, 3.921], [0.0, 4.158, 3.921], [-15.682, 4.158, 3.921], [-11.762, 4.158, 3.921], [-7.841, 4.158, 3.921], [0.009, -0.05, 5.896], [-15.649, -0.027, 5.898], [-11.737, 0.064, 5.899], [-7.898, 0.061, 5.834], [-3.977, -0.064, 5.913], [-1.98, 1.308, 5.842], [-17.628, 1.32, 5.838], [-13.706, 1.399, 5.926], [-9.806, 1.533, 6.013], [-5.917, 1.375, 5.829], [-1.934, 2.724, 7.753], [-3.997, 3.977, 7.834], [-15.63, 4.06, 7.804], [-6.084, 2.702, 7.811], [-19.528, 4.027, 7.811], [-17.568, 2.625, 7.817], [-11.849, 4.318, 7.916], [-9.795, 3.044, 8.073], [-7.768, 4.418, 7.887], [-13.651, 2.732, 7.968], [-4.303, 0.117, 9.488], [-2.258, 1.394, 9.662], [-6.614, 0.791, 9.248], [-17.396, 1.229, 9.816], [-19.443, 5.152, 9.926], [-15.787, 4.88, 10.049], [-12.436, 5.27, 10.111], [-9.924, 2.175, 10.364], [-13.614, 2.314, 10.448], [-15.856, 2.765, 11.311], [-7.801, 1.166, 11.426], [-1.623, 5.32, 11.446], [-2.262, 2.984, 11.483], [-18.079, 3.935, 11.518], [-14.306, 5.568, 11.673], [-4.705, 2.71, 11.608], [-11.312, 4.008, 11.733], [-11.778, 1.286, 11.779], [-8.963, 4.095, 11.861], [-4.262, 5.462, 11.832], [-19.001, 1.325, 11.924], [-0.586, 3.196, 13.117], [-15.54, 4.075, 13.376], [-5.762, 4.122, 13.322], [-15.623, 1.221, 13.347], [-2.935, 1.455, 13.405], [-5.842, 1.308, 13.41], [-10.64, 5.433, 13.502], [-10.604, 2.626, 13.558], [-8.122, 5.482, 13.581], [-8.077, 2.665, 13.578], [-0.899, 0.066, 13.688], [-17.949, 5.32, 13.598], [-17.562, 2.558, 13.641], [-3.126, 4.11, 13.73], [-12.974, 1.267, 13.902], [-14.528, 2.631, 15.166], [-14.498, 5.429, 15.15], [-4.662, 2.674, 15.32], [-19.343, 1.357, 15.338], [-4.658, 5.489, 15.349], [-9.571, 4.064, 15.367], [-9.527, 1.286, 15.444], [-19.332, 4.031, 15.509], [-11.837, 5.456, 15.632], [-11.849, 2.666, 15.636], [-2.022, 2.73, 15.698], [-2.032, 5.47, 15.766], [-6.94, 1.298, 15.754], [-6.949, 4.074, 15.686], [-16.758, 4.089, 15.779], [-16.779, 1.23, 15.787], [-18.272, 2.678, 17.477], [-8.47, 5.441, 17.45], [-18.289, 5.473, 17.483], [-8.477, 2.693, 17.448], [-3.579, 1.329, 17.435], [-13.382, 4.048, 17.338], [-3.571, 4.066, 17.479], [-13.4, 1.281, 17.356], [-0.941, 1.328, 17.815], [-10.759, 4.064, 17.749], [-5.838, 2.71, 17.792], [-15.616, 5.431, 17.761], [-0.942, 4.077, 17.828], [-10.755, 1.292, 17.765], [-5.827, 5.455, 17.799], [-15.623, 2.655, 17.749], [-2.47, 2.687, 19.526], [-12.288, 5.426, 19.439], [-2.466, 5.481, 19.513], [-12.28, 2.684, 19.454], [-7.38, 1.297, 19.517], [-17.183, 4.045, 19.51], [-7.37, 4.088, 19.528], [-17.151, 1.28, 19.528], [-4.747, 1.322, 19.851], [-14.537, 4.036, 19.794], [-9.628, 2.692, 19.871], [-19.424, 5.483, 19.902], [-4.731, 4.094, 19.878], [-14.521, 1.282, 19.818], [-9.646, 5.433, 19.847], [-19.424, 2.657, 19.89], [-6.293, 2.715, 21.589], [-16.062, 5.41, 21.518], [-6.275, 5.526, 21.643], [-16.055, 2.673, 21.568], [-11.181, 1.288, 21.504], [-1.326, 4.066, 21.559], [-11.14, 4.072, 21.598], [-1.317, 1.335, 21.687], [-8.526, 1.3, 21.949], [-18.313, 4.04, 21.953], [-13.412, 2.69, 21.898], [-3.581, 5.538, 21.914], [-8.523, 4.079, 21.962], [-18.307, 1.314, 21.997], [-13.419, 5.406, 21.867], [-3.622, 2.709, 21.944]]}, "structure_relaxed_in_r2scan": {"lattice_angstrom": [[0.0, 5.545, 0.0], [-19.603, 0.0, 0.0], [7.133, -2.234, 38.441]], "species": ["Mo", "Mo", "Rh", "Rh", "Rh", "Rh", "Rh", "Rh", "Mo", "Mo", "Rh", "Rh", "Rh", "Rh", "Rh", "Rh", "Si", "Si", "Si", "Si", "Si", "Rh", "Rh", "Rh", "Ge", "Ge", "Ge", "Rh", "Rh", "Ge", "Rh", "Rh", "Rh", "Si", "Rh", "Ge", "Ge", "Si", "Mo", "Ge", "Rh", "Rh", "Ge", "Si", "Si", "Si", "Ge", "Ge", "Ge", "Si", "Si", "Si", "Si", "Si", "Ge", "Ge", "Ge", "Ge", "Si", "Si", "Si", "Si", "Si", "Si", "Ge", "Ge", "Ge", "Ge", "Ge", "Si", "Si", "Si", "Si", "Si", "Ge", "Ge", "Ge", "Ge", "Ge", "Si", "Si", "Si", "Si", "Si", "Ge", "Ge", "Ge", "Ge", "Ge", "Si", "Si", "Si", "Si", "Si", "Ge", "Ge", "Ge", "Ge", "Ge", "Si", "Si", "Si", "Si", "Si", "Ge", "Ge", "Ge", "Ge", "Ge", "Si", "Si", "Si", "Si", "Si", "Ge", "Ge", "Ge", "Ge", "Ge", "Si", "Si", "Si", "Si", "Si", "Ge", "Ge", "Ge", "Ge", "Ge", "Si", "Ge", "Ge", "Si", "Ge", "Si", "Ge", "Si", "Ge", "Si", "Si", "Ge", "Ge", "Ge", "Si", "Si", "Si", "Ge", "Ge", "Rh", "Ge", "Rh", "Si", "Ge", "Rh", "Ge", "Rh", "Rh", "Si", "Ge", "Ge", "Rh", "Ge", "Rh", "Si", "Rh", "Mo", "Si", "Si", "Rh", "Rh", "Si", "Rh", "Rh", "Mo", "Si", "Rh", "Rh", "Rh", "Rh", "Rh", "Rh", "Mo", "Mo", "Rh", "Rh", "Rh", "Rh", "Rh", "Mo", "Rh", "Mo", "Rh", "Rh", "Rh", "Rh", "Rh", "Rh", "Mo", "Mo", "Mo", "Mo", "Rh", "Rh", "Rh", "Rh", "Rh", "Rh", "Rh", "Rh", "Rh", "Rh", "Rh", "Rh", "Mo", "Mo", "Mo", "Mo", "Rh", "Rh", "Rh", "Rh", "Rh", "Rh", "Rh", "Rh", "Rh", "Rh", "Rh", "Rh", "Mo", "Mo", "Mo", "Mo", "Rh", "Rh", "Rh", "Rh", "Rh", "Rh"], "cartesian_positions_angstrom": [[-12.367, 3.503, -14.915], [-2.455, 0.629, -14.878], [-12.202, 0.816, -14.925], [-7.337, 2.077, -14.867], [-17.244, 4.856, -14.806], [-2.407, 3.377, -14.935], [-17.101, 2.16, -14.828], [-7.373, 4.872, -14.728], [-9.498, 0.772, -14.65], [-19.393, 3.413, -14.664], [-4.633, 2.01, -14.571], [-9.701, 3.472, -14.413], [-4.671, 4.84, -14.417], [-19.52, 0.724, -14.417], [-14.609, 4.721, -14.406], [-14.365, 1.986, -13.388], [-11.221, 2.165, -13.103], [-12.996, 5.57, -12.967], [-5.892, 0.732, -12.973], [-16.486, 0.765, -13.063], [-1.293, 2.034, -12.909], [-1.462, 4.561, -12.762], [-6.201, 3.186, -12.713], [-10.685, 5.494, -12.522], [-8.425, 4.143, -12.408], [-3.718, 3.417, -12.658], [-16.214, 3.452, -12.649], [-18.408, 2.168, -12.303], [-8.145, 1.128, -12.312], [-18.666, 4.902, -12.387], [-3.389, 0.999, -12.195], [-12.582, 3.582, -11.837], [-14.906, 5.348, -11.612], [-13.657, 1.722, -10.948], [-0.457, 0.216, -10.431], [-10.599, 3.851, -10.521], [-6.114, 4.216, -10.557], [-2.329, 4.292, -10.612], [-5.874, 1.55, -10.427], [-10.094, 0.937, -10.335], [-8.558, 2.729, -9.925], [-12.329, 5.592, -9.715], [-18.265, 1.73, -9.87], [-14.068, 3.988, -9.954], [-7.807, 0.404, -9.548], [-4.048, 0.151, -9.64], [-16.224, 0.454, -9.653], [-2.244, 1.864, -9.922], [-19.879, 4.588, -8.162], [-14.997, 2.301, -8.692], [-5.848, 2.675, -8.135], [-12.858, 1.776, -8.068], [-9.641, 2.939, -7.816], [-18.077, 3.024, -7.88], [-7.68, 4.275, -7.761], [-4.007, 4.21, -7.701], [-11.797, 3.987, -7.839], [-16.069, 4.309, -7.866], [-2.026, 2.927, -7.745], [-11.737, -0.139, -5.873], [-7.799, 0.082, -5.796], [-3.966, 0.079, -5.81], [-0.066, 0.026, -5.942], [-15.726, 0.03, -5.871], [-13.649, 1.257, -5.834], [-9.807, 1.374, -5.95], [-5.883, 1.506, -5.952], [-1.98, 1.436, -5.866], [-17.741, 1.475, -5.958], [-9.802, 2.772, -3.921], [-5.881, 2.772, -3.921], [-1.96, 2.772, -3.921], [-17.643, 2.772, -3.921], [-13.722, 2.772, -3.921], [-11.762, 4.158, -3.921], [-7.841, 4.158, -3.921], [-3.921, 4.158, -3.921], [0.0, 4.158, -3.921], [-15.682, 4.158, -3.921], [-7.841, 0.0, -1.96], [-3.921, 0.0, -1.96], [0.0, 0.0, -1.96], [-15.682, 0.0, -1.96], [-11.762, 0.0, -1.96], [-9.802, 1.386, -1.96], [-5.881, 1.386, -1.96], [-1.96, 1.386, -1.96], [-17.643, 1.386, -1.96], [-13.722, 1.386, -1.96], [-5.881, 2.772, 0.0], [-1.96, 2.772, 0.0], [-17.643, 2.772, 0.0], [-13.722, 2.772, 0.0], [-9.802, 2.772, 0.0], [-7.841, 4.158, 0.0], [-3.921, 4.158, 0.0], [0.0, 4.158, 0.0], [-15.682, 4.158, 0.0], [-11.762, 4.158, 0.0], [-3.921, 0.0, 1.96], [0.0, 0.0, 1.96], [-15.682, 0.0, 1.96], [-11.762, 0.0, 1.96], [-7.841, 0.0, 1.96], [-5.881, 1.386, 1.96], [-1.96, 1.386, 1.96], [-17.643, 1.386, 1.96], [-13.722, 1.386, 1.96], [-9.802, 1.386, 1.96], [-1.96, 2.772, 3.921], [-17.643, 2.772, 3.921], [-13.722, 2.772, 3.921], [-9.802, 2.772, 3.921], [-5.881, 2.772, 3.921], [-3.921, 4.158, 3.921], [0.0, 4.158, 3.921], [-15.682, 4.158, 3.921], [-11.762, 4.158, 3.921], [-7.841, 4.158, 3.921], [0.011, -0.037, 5.883], [-15.648, -0.034, 5.912], [-11.733, 0.104, 5.857], [-7.897, 0.062, 5.824], [-3.975, -0.086, 5.906], [-1.992, 1.292, 5.825], [-17.615, 1.329, 5.847], [-13.718, 1.419, 5.941], [-9.796, 1.553, 6.004], [-5.911, 1.36, 5.816], [-1.935, 2.665, 7.744], [-3.991, 3.937, 7.827], [-15.645, 4.101, 7.875], [-6.095, 2.696, 7.787], [-19.563, 4.016, 7.775], [-17.589, 2.655, 7.814], [-11.854, 4.379, 7.855], [-9.814, 3.065, 8.049], [-7.77, 4.42, 7.876], [-13.639, 2.789, 7.964], [-4.329, 0.088, 9.454], [-2.26, 1.3, 9.645], [-6.636, 0.786, 9.22], [-17.462, 1.218, 9.786], [-19.472, 4.943, 9.957], [-15.767, 4.968, 10.141], [-12.397, 5.311, 10.039], [-9.988, 2.101, 10.302], [-13.398, 2.539, 10.449], [-15.666, 2.648, 11.334], [-7.808, 1.206, 11.401], [-1.63, 5.206, 11.444], [-2.248, 2.912, 11.423], [-17.802, 4.004, 11.425], [-14.196, 5.358, 11.765], [-4.668, 2.644, 11.585], [-11.377, 3.927, 11.628], [-11.788, 1.208, 11.781], [-9.064, 3.959, 11.918], [-4.26, 5.326, 11.771], [-18.842, 1.378, 11.838], [-0.738, 2.782, 13.218], [-15.412, 3.91, 13.396], [-5.729, 4.043, 13.308], [-15.641, 1.118, 13.257], [-3.052, 1.274, 13.45], [-5.818, 1.219, 13.358], [-10.656, 5.359, 13.471], [-10.63, 2.562, 13.518], [-8.101, 5.415, 13.471], [-8.07, 2.569, 13.535], [-0.8, 0.057, 13.591], [-17.844, 5.383, 13.548], [-17.588, 2.618, 13.565], [-3.09, 4.013, 13.705], [-12.932, 1.236, 13.915], [-14.51, 2.556, 15.207], [-14.512, 5.412, 15.11], [-4.637, 2.609, 15.279], [-19.301, 1.295, 15.332], [-4.625, 5.417, 15.308], [-9.552, 3.998, 15.293], [-9.521, 1.207, 15.375], [-19.274, 3.963, 15.378], [-11.818, 5.392, 15.612], [-11.823, 2.594, 15.63], [-2.003, 2.638, 15.673], [-1.974, 5.395, 15.669], [-6.913, 1.219, 15.674], [-6.948, 4.0, 15.646], [-16.717, 4.018, 15.716], [-16.758, 1.222, 15.738], [-18.24, 2.644, 17.407], [-8.438, 5.385, 17.382], [-18.233, 5.417, 17.406], [-8.449, 2.604, 17.38], [-3.518, 1.24, 17.377], [-13.328, 3.992, 17.319], [-3.534, 4.0, 17.414], [-13.356, 1.221, 17.336], [-0.898, 1.248, 17.767], [-10.733, 3.999, 17.71], [-5.801, 2.64, 17.744], [-15.563, 5.381, 17.72], [-0.886, 4.026, 17.74], [-10.712, 1.223, 17.733], [-5.79, 5.384, 17.745], [-15.589, 2.606, 17.747], [-2.412, 2.62, 19.443], [-12.236, 5.368, 19.406], [-2.434, 5.402, 19.441], [-12.228, 2.629, 19.431], [-7.336, 1.225, 19.439], [-17.149, 4.006, 19.46], [-7.323, 4.01, 19.464], [-17.098, 1.219, 19.467], [-4.69, 1.259, 19.79], [-14.483, 3.985, 19.75], [-9.568, 2.621, 19.824], [-19.392, 5.411, 19.843], [-4.68, 4.023, 19.814], [-14.464, 1.228, 19.787], [-9.579, 5.368, 19.82], [-19.37, 2.6, 19.826], [-6.233, 2.656, 21.507], [-15.994, 5.367, 21.461], [-6.203, 5.472, 21.543], [-15.998, 2.614, 21.515], [-11.113, 1.226, 21.463], [-1.291, 3.984, 21.482], [-11.077, 4.005, 21.557], [-1.266, 1.253, 21.606], [-8.456, 1.234, 21.88], [-18.259, 3.993, 21.886], [-13.356, 2.606, 21.871], [-3.519, 5.428, 21.86], [-8.468, 4.012, 21.922], [-18.25, 1.246, 21.919], [-13.351, 5.348, 21.846], [-3.58, 2.619, 21.896]]}}], "notes_on_the_results": {"notes": ["in its cell the two crystals have mixed, so the interface isn't abrupt: the barrier there is that of the mixed layer found, and not of the contact's own crystal and face, and the interface energy includes the heat of that reaction, as far as this thin cell and short search let it go", "the search could add or remove atoms at the chemical potentials given, as if from a reservoir, and the interface energy includes what that gained; had the two crystals been their only source, with pure elements left over, the same cells would give 0.15 J/m², or less if those elements reacted in turn"]}, "run_times": ["structure search with the learned potential PET-MAD, 2 runs (239 to 252 atoms): 838 to 1,238 s each on 16 vCPUs (AMD EPYC).", "r²SCAN relaxation in our DFT code (239 atoms): 1,599 s on 60 vCPUs (Intel Xeon).", "r²SCAN single point in our DFT code (239 atoms): 770 s on 60 vCPUs (AMD EPYC)."]}